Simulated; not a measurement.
{"step": "CH3OH* → CH3* + OH*", "covered_by": "PF3*, 3 in the cell, or 3.0 a nm²", "face": "Rh(111)", "about": "Part of a network of reactions for the thermal atomic layer deposition of Rh on itself. The slab was cut from the crystal at rev-vdW-DF2's lattice (a = 3.811 Å), and is 6.6 Å thick, with its lowest 50% of atoms held. In rev-vdW-DF2's tests of this slab with Cl, CO and an adatom, a finer k-mesh than the energies' moved an energy of adsorption by up to 0.01 eV (0.6%), a wider cell (where the site was the same) by 0.04 eV (2.1%), and more held layers by 0.06 eV (3.0%), where the percentages are of those energies' mean size. The clean slab has no moment in rev-vdW-DF2, but r²SCAN+rVV10 has a magnetic state that is 3 meV an atom lower, which isn't used.", "method": "Plane-wave PAW DFT in our DFT code. rev-vdW-DF2 made the structures and vibrations, from starts that learned potentials proposed, and r²SCAN+rVV10, optB88-vdW and RPBE are single points on those structures. optB88-vdW is close kin to rev-vdW-DF2, so their agreement shows little. RPBE has no dispersion, so it binds large fragments too weakly, to the slab and to each other. A star marks what is adsorbed. Energies are electronic, with no zero-point energy unless they say so. PET-MAD ran with D3 dispersion. The slab is Rh64, with its lowest 32 atoms held, in a cell of 1.01 nm² by 25 Å, with a dipole correction. Its k-mesh is 2×2 shifted for structures and 3×3 shifted for energies, which are extrapolated from a Gaussian smearing of 0.2 eV. Each energy had a search for lower electronic states. rev-vdW-DF2's also tested for a magnet, and the other methods have spin only where it found one. In a bond or a structure the slab's atoms are marked (s) and the layer's (l), and z is from the slab's highest atom under the layer alone. Atoms count as bonded within 1.22 times the sum of their covalent radii plus 0.1 Å, and hollows of different stacking aren't told apart. Wavenumbers are with the slab held still, so by the reduced mass the stretch of a bond to one of its atoms is too low, by up to about half where that atom is much the lighter. The layer is held still too, so the stretch of a heavy atom's bond to one of its light atoms can be several times too low. The layer's copies are spectators, and whatever the equation names is added to them. Every structure has that same count, which stay whole on the slab but are arranged anew, and its energy is taken against the layer alone, as its own search arranged it, which needn't be the lowest way. What is added can squeeze the spectators into the rest of a small cell, which can cost more than on a wide face at this coverage. Only a metal atom that is added, bare or in a complex, may bond to spectators, and not if one of its ligands is their like. Any other bond to one counts as another species, and so as another step. Whether such a layer would form, or last at a process's temperature, isn't tested here. Each reactant and product is at its lowest found, in a cell of its own with the whole layer.", "the_layer_alone_in_rev-vdW-DF2": {"copies_by_their_bonds": {"P to 1 Rh": 3}}, "search": "The learned potential PET-MAD began 36 scans and 80 guesses with the bonds half made, tried tops in 144 further arrangements of the spectators, and refined the lowest. DFT tried 4 of its lowest paths, and a lower one may exist. Moves between sites, of the spectators too, are taken to be faster than the step.", "known_errors": ["Against 15 barriers of small molecules on Ru, Rh, Ir and NiAl, derived from measurements (three are those of functionals that match molecular beams, one of them RPBE), the mean absolute error was 0.41 eV (46% of the mean size) in rev-vdW-DF2, 0.50 (55%) in r²SCAN+rVV10, 0.35 (39%) in optB88-vdW and 0.16 (18%) in RPBE. On average rev-vdW-DF2 put the 7 from the gas 0.56 eV (77%) too low, the 5 splittings on the surface 0.29 eV (31%) too low and the 3 recombinations 0.28 eV (22%) too high. In rev-vdW-DF2, 29 differences between them of over 0.2 eV (0.87 on average) were 58% off, and 86% had the right sign. So rev-vdW-DF2 missed our pass mark (0.2 eV and 25%, with differences under 50% off and 85% right in sign). RPBE met it. Trends between faces are barely tested. No measured case had a halogen, a precursor or a large ligand, or was on Mo or a silicide.", "That check is of clean faces. Among spectators only two values were checked, water's binding among O on Ru and CO's barrier to burning among O on Rh (with 0.44 of a layer, against the measured 0.5), and the mean absolute error was 0.18 eV (20% of the mean size) in rev-vdW-DF2, 0.33 (37%) in r²SCAN+rVV10, 0.18 (21%) in optB88-vdW and 0.27 (30%) in RPBE. These are too few for a pass.", "A lower arrangement may exist. A fragment that is no step's reactant has seldom had such a start.", "Of 161 random states and tops on covered faces, a search twice as long from another seed found one lower by over 0.1 eV for 29 (18%), by 1.12 eV at most, and only a higher one for 25. It found one for 1 of the 2 that had none.", "In 14 random cases with no spin in the narrower cells, VASP's r²SCAN+rVV10 gave the saddles' heights over their two ends within 0.008 eV of this program's on average (1.0% of their mean size), and 0.04 eV at worst."], "outcome": "The top is a saddle that was converged on DFT's forces, with a negative curvature along its mode. DFT relaxations from its two sides gave the structures before and after it. Those could stop at 0.05 eV/Å, so either may be a shelf and no true minimum.", "top_above_the_reactants_eV": {"covered": {"rev-vdW-DF2": 1.83, "r²SCAN+rVV10": 1.93, "optB88-vdW": 1.82, "RPBE": 1.94, "range": "0.12 eV, 6% of their mean size (0.11 eV without RPBE)"}, "clean": {"rev-vdW-DF2": 1.83, "r²SCAN+rVV10": 1.92, "optB88-vdW": 1.83, "RPBE": 1.99}}, "top_above_the_free_molecule_eV": {"covered": {"rev-vdW-DF2": 1.04, "r²SCAN+rVV10": 0.98, "optB88-vdW": 0.96, "RPBE": 1.92, "range": "0.96 eV, 78% of their mean size (0.08 eV without RPBE)", "signs": "agree"}, "clean": {"rev-vdW-DF2": 1.17, "r²SCAN+rVV10": 1.1, "optB88-vdW": 1.13, "RPBE": 1.96}}, "top_above_the_products_eV": {"covered": {"rev-vdW-DF2": 1.9, "r²SCAN+rVV10": 2.21, "optB88-vdW": 1.76, "RPBE": 1.61, "range": "0.60 eV, 32% of their mean size (0.45 eV without RPBE)"}, "clean": {"rev-vdW-DF2": 2.03, "r²SCAN+rVV10": 2.35, "optB88-vdW": 1.91, "RPBE": 1.76}}, "reaction_energy_eV": {"covered": {"rev-vdW-DF2": -0.07, "r²SCAN+rVV10": -0.28, "optB88-vdW": 0.06, "RPBE": 0.33, "range": "0.61 eV, 330% of their mean size (0.34 eV without RPBE)", "signs": "differ"}, "clean": {"rev-vdW-DF2": -0.21, "r²SCAN+rVV10": -0.43, "optB88-vdW": -0.08, "RPBE": 0.23}}, "rise_of_the_top_from_the_clean_face_eV": {"rev-vdW-DF2": -0.13, "r²SCAN+rVV10": -0.12, "optB88-vdW": -0.17, "RPBE": -0.05, "range": "0.12 eV, 102% of their mean size (0.05 eV without RPBE)", "signs": "agree"}, "rates": {"about": "By transition-state theory, at kT/h over the highest in free energy of the top and the two sides, with no tunnelling, diffusion or count of equivalent paths. Where two fragments meet, a constant is per site, and is to be multiplied by both coverages. The adsorbate's atoms vibrate harmonically on a rigid slab, with imaginary modes and those under 50 cm⁻¹ raised to that, which understates the entropy of what is loosely bound. They leave out the layer's own vibrations and the entropy of its arrangements.", "°C": [200, 300, 400], "forward": {"rev-vdW-DF2_zero_point_change_to_the_top_eV": -0.13, "rev-vdW-DF2_prefactor_over_the_top_at_300_°C_per_s": "6.6e+12", "log10_rate_constant_per_s": {"rev-vdW-DF2": [-5.3, -2.0, 0.2], "r²SCAN+rVV10": [-6.4, -3.0, -0.6], "optB88-vdW": [-5.2, -2.0, 0.3], "RPBE": [-6.5, -3.1, -0.6], "range": [1.3, 1.1, 0.9], "range_without_RPBE": [1.2, 1.0, 0.9]}}, "backward": {"rev-vdW-DF2_zero_point_change_to_the_top_eV": 0.06, "rev-vdW-DF2_prefactor_over_the_top_at_300_°C_per_s": "3.7e+13", "log10_rate_constant_per_s": {"rev-vdW-DF2": [-7.4, -3.7, -1.1], "r²SCAN+rVV10": [-10.7, -6.5, -3.5], "optB88-vdW": [-5.9, -2.5, -0.1], "RPBE": [-4.3, -1.2, 1.0], "range": [6.4, 5.3, 4.5], "range_without_RPBE": [4.8, 4.0, 3.4]}}, "from_the_gas": {"about": "Of an ideal gas that is trapped at every collision, and then either leaves or takes this step, on 15 sites a nm². It assumes a free way to where the path begins, which may be a ready hole in the layer, so the real chance may be orders of magnitude lower.", "collisions_per_site_and_s_at_10_Pa": [14000.0, 13000.0, 12000.0], "log10_chance_per_collision_if_the_way_in_is_free": {"rev-vdW-DF2": [-14.0, -12.0, -10.6], "r²SCAN+rVV10": [-13.3, -11.5, -10.1], "optB88-vdW": [-13.1, -11.3, -10.0], "RPBE": [-23.3, -19.7, -17.1], "range": [10.2, 8.4, 7.1], "range_without_RPBE": [0.9, 0.7, 0.6]}}}, "in_rev-vdW-DF2": {"apart": {"CH3OH*": "O to 1 Rh", "CH3*": "C to 3 Rh", "OH*": "O to 3 Rh"}, "along_the_path": {"before": {"eV_against_the_top_on_the_structures_mesh": -1.8, "parting_C1–O5_Å": 1.45, "bonded": "O to 1 Rh"}, "top": {"eV_against_the_top_on_the_structures_mesh": 0.0, "parting_C1–O5_Å": 1.97, "bonded": "O to 2 Rh"}, "after": {"eV_against_the_top_on_the_structures_mesh": -1.57, "parting_C1–O5_Å": 2.86, "bonded": "C to 2 Rh; H to 1 Rh; O to 2 Rh"}}, "at_the_top": {"bonds_to_the_slab_Å": {"O5–Rh(s)": [2.14, 2.26]}, "own_bonds_Å": {"C1–H2": 1.09, "C1–H3": 1.1, "C1–H4": 1.09, "O5–H6": 0.99}, "bader_charge_e": -0.09, "bader_charges_e": {"C1": 0.02, "H2": 0.09, "H3": 0.08, "H4": 0.07, "O5": -0.9, "H6": 0.55}, "work_function_eV": {"the_layer_alone": 5.61, "with_it": 5.13}, "wavenumbers_cm-1": "555i 86 105 120 158 203 339 633 661 793 874 1100 1355 1365 2941 3091 3169 3444", "to_the_nearest_spectators_Å": ["H6–F(l) 2.61", "H2–F(l) 2.71", "H3–F(l) 2.87"], "structure_Å": "C1 0.00 0.00 2.53; H2 0.62 -0.86 2.76; H3 0.52 0.86 2.09; H4 -0.74 0.28 3.28; O5 -1.36 -1.12 1.65; H6 -2.19 -0.67 1.95; Rh(s) -1.88 -2.36 -0.16; Rh(s) -0.52 -0.04 0.01; F(l) -4.55 -0.11 2.91; F(l) 1.39 -3.46 2.89; F(l) 1.36 3.47 2.92"}}, "run_times": ["a search for a fragment's layers with the learned potential PET-MAD (96 atoms): 1,648 s on 16 vCPUs (AMD EPYC).", "anneals by molecular dynamics, and relaxations with a learned potential, and not DFT (76 atoms): 96 s on one shared H100.", "relaxations with a learned potential, and not DFT (76 atoms): 1 s on one shared H100.", "rev-vdW-DF2 relaxation of a slab in our DFT code, 4 runs (76 atoms): 60 to 144 s each on 16 vCPUs (AMD EPYC).", "rev-vdW-DF2 single point on a slab in our DFT code, with a search for lower electronic states, 4 runs (76 to 82 atoms): 34 to 519 s each on 16 vCPUs (AMD EPYC).", "a search for a fragment's poses with the learned potential PET-MAD (70 atoms): 238 s on 16 vCPUs (AMD EPYC).", "a search for a step's saddles with the learned potential PET-MAD, 2 runs (70 to 82 atoms): 1,313 to 5,467 s each on 16 vCPUs (AMD EPYC).", "a search for a fragment's poses among spectators with the learned potential PET-MAD (82 atoms): 515 s on 16 vCPUs (AMD EPYC).", "rev-vdW-DF2 search for a saddle and its ends in our DFT code, with the learned potential PET-MAD choosing the steps (82 atoms): 4,811 s on 16 vCPUs (Intel Xeon).", "r²SCAN+rVV10 single point on a slab in our DFT code, with a search for lower electronic states, 2 runs (76 to 82 atoms): 227 to 542 s each on 16 vCPUs (AMD EPYC, Intel Xeon).", "optB88-vdW single point on a slab in our DFT code, with a search for lower electronic states, 2 runs (76 to 82 atoms): 74 to 82 s each on 16 vCPUs (AMD EPYC, Intel Xeon).", "RPBE single point on a slab in our DFT code, with a search for lower electronic states, 2 runs (76 to 82 atoms): 39 to 60 s each on 16 vCPUs (AMD EPYC).", "rev-vdW-DF2 force constants of an adsorbate by finite differences in our DFT code (82 atoms): 523 s on 16 vCPUs (AMD EPYC)."]}